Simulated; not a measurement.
{"formula": "Ta6MoIr", "space_group": "I4/mmm", "property": "surface energy and work function", "of": {"face": "(1 0 1)", "terminations": ["half a plane of Ta, with Ir at 0.52 Å beneath it as cut", "half a plane of Ta, with Ta at 0.56 Å, Ta at 1.11 Å and Mo at 1.63 Å beneath it as cut"]}, "method": {"name": "r²SCAN on a slab", "program": "dft", "known_error": "In our r²SCAN tests, work functions were 0.2 eV too low on average and up to 0.7 (37 faces of 16 crystals), and five elements' mean surface energies within 21% of measurement; compounds' are untested."}, "notes": ["The surface stress is rough: in our test on one face of a metal, it went from 0.8 to 1.9 N/m with the mesh and the thickness.", "The cut leaves half of one plane on each side, and a face that ends in a whole plane can have very different values.", "The cut breaks 37.8 Ta–Ta (2.83 to 3.40 Å), 12.6 Ta–Ir (2.78 to 3.32 Å), 6.3 Mo–Ir (3.22 Å) and 6.3 Ta–Mo (2.78 Å) bonds per nm², for the two new faces together.", "The slab's two sides differ, so its energy and stress are their means, and any pair of numbers is in the order of the terminations.", "The slab is bare and stoichiometric. A learned potential (PET-OMat) chose its cut and starting positions, from which r²SCAN relaxed it, with its middle held. A reconstruction may have been missed, and no other thickness was tried.", "The values leave out spin–orbit coupling."], "values": {"mean_surface_energy_J_per_m2": 3.17, "work_function_eV": [4.29, 3.94], "mean_tensile_surface_stress_averaged_over_directions_N_per_m": 2.8, "outer_atoms_move_out_from_slab_middle_A": [{"Ta": -0.25}, {"Ta": -0.26}]}, "structure": {"cell": {"a": 4.549, "c": 13.212}, "sites": [["Ta", "4e", 0, 0, 0.2485], ["Ta", "8g", 0, 0.5, 0.1213], ["Mo", "2a", 0, 0, 0], ["Ir", "2b", 0, 0, 0.5]], "relaxed_in": "r²SCAN", "starting_structure": "a calculated one from the Alexandria database", "slab": {"atoms": 48, "thickness_A": 12.9, "surface_cell": {"a": 4.55, "b": 13.97, "gamma": 90.0}}}, "ground_state": {"method": "r²SCAN", "program": "dft", "energy_above_hull_meV_per_atom": 17, "magnetic_order": "none"}, "notes_on_the_results": {"notes": ["Another cut of this face gives 3.1 J/m², as the mean of its two sides.", "Another cut of this face gives 3.24 J/m²."]}, "run_times": {"this_property": ["The learned potential PET-OMat, first guess at the structure, which DFT may not use (8 atoms): 11 s on 4 vCPUs (AMD EPYC).", "The learned potential PET-OMat, screening and relaxations of candidate slabs, 3 runs (at most 112 atoms): from 29 s (1 face) to 2.5 min (14 faces) on 16 vCPUs, summing to 3.4 min.", "r²SCAN relaxation in a fixed cell, 6 runs (cell with vacuum, 6 steps): from 20 s (16 atoms, 64 k-points) to 3.2 min (48 atoms, 24 k-points) on 16 vCPUs, summing to 7.0 min.", "r²SCAN single point, 9 runs: from 14 s (8 atoms, 2,304 k-points) to 3.1 min (8 atoms, 2,349 k-points) on 16 vCPUs, summing to 9.4 min.", "r²SCAN single point, 2 runs: 67 s (16 atoms, 144 k-points, cell with vacuum) and 75 s (8 atoms, 1,440 k-points) on 4 vCPUs (Intel Xeon).", "Together these used 5.5 vCPU-hours.", "These runs were for 6 cuts of its faces together."]}}